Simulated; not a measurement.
{"formula": "Ge3SiO8", "space_group": "P3_221", "property": "second-order optical susceptibility", "method": {"name": "r²SCAN perturbation theory to third order, for the electrons at low frequency with the ions held", "program": "The DFT code, with our own scripts for the figures over directions", "known_error": "In our tests on 17 crystals with gaps over 1.5 eV in r²SCAN, a main entry was typically 15% from the one measured with infrared light and at worst 3 times it, in NaNO₂, and small entries were far rougher."}, "notes": ["The response has local fields but no excitons, and keeps r²SCAN's own gap, which is about 4.6 eV on its k-mesh, though a mesh can miss the band edges.", "d is half of χ⁽²⁾, in Voigt's notation with x along a and z along c. Symmetry, and Kleinman's at low frequency, gives the entries that aren't listed, and all change sign in the inverted crystal.", "A powder's d is Kurtz and Perry's root mean square over orientations, which ignores phase matching. The largest d is a size, without its sign.", "Miller's ratio is the powder's d over the cube of the mean linear susceptibility.", "The remaining notes are on the crystal's structure and ground state.", "The gap in r²SCAN is typically 20 to 30% too narrow, by our tests."], "structure": {"cell": {"a": 9.944, "c": 5.6}, "sites": [["Ge", "3a", 0.2703, 0, "2/3"], ["Ge", "6c", 0.2274, 0.73, 0.0142], ["Si", "3a", 0.7774, 0, "2/3"], ["O", "6c", 0.0523, 0.7101, 0.109], ["O", "6c", 0.0579, 0.1987, 0.0944], ["O", "6c", 0.1476, 0.4494, 0.4339], ["O", "6c", 0.1943, 0.5485, 0.9233]], "relaxed_in": "r²SCAN", "starting_structure": "an ordered model of a disordered alloy, made by putting other elements into a structure from the Materials Project or the Crystallography Open Database and relaxing it with the learned potential PET-OMat"}, "values": {"powder_d_pm_per_V": 0.87, "largest_d_with_pump_and_harmonic_polarised_alike_pm_per_V": 1.26, "light_polarised_for_that_d": "along a", "d_pm_per_V": {"d11": -1.26}, "refractive_indices_for_light_polarised": {"across c": 1.662, "along c": 1.684}, "miller_ratio_pm_per_V": 0.153}, "ground_state": {"method": "r²SCAN", "program": "dft", "energy_above_hull_meV_per_atom": 51, "magnetic_order": "none"}, "run_times": {"this_property": ["r²SCAN DFPT Raman tensors and χ⁽²⁾ with their ground state (36 atoms, 12 k-points, 36-point k-mesh for the density and further k-points of its own for the field's response): 2.8 min on 16 vCPUs (AMD EPYC)."]}}